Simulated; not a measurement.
{"formula": "SrPt2GeSb", "space_group": "P2_1/m", "property": "electric field gradients and quadrupole couplings", "method": {"name": "r²SCAN", "program": "dft", "known_error": "These runs use's own PAW data, which differ from the ground state's."}, "notes": ["The gradients are for atoms at rest. Vzz is the tensor's principal value of largest size. A coupling is the size of eQVzz/h, for the isotope's tabulated quadrupole moment Q (Stone, IAEA, INDC(NDS)-0833, 2021). A site's number counts its element's sites in the structure's order.", "Spin–orbit coupling is left out, which can move the gradients at and beside Pt and Sb. In our tests it moved some heavy elements' by next to nothing, and Bi's in Bi₂Se₃ by over half."], "caution": "Some of these results are doubtful; see the notes after them.", "values": {"sites": {"Sr": {"Vzz_1e21_V_per_m2": -2.08, "asymmetry": 0.61, "isotope": "87Sr", "quadrupole_coupling_size_MHz": 15.3, "highest_NQR_line_MHz": 2.48}, "Pt1": {"Vzz_1e21_V_per_m2": -2.31, "asymmetry": 0.45, "Vzz_axis": "along b"}, "Pt2": {"Vzz_1e21_V_per_m2": -7.49, "asymmetry": 0.32, "Vzz_axis": "along b"}, "Ge": {"Vzz_1e21_V_per_m2": -5.99, "asymmetry": 0.29, "isotope": "73Ge", "quadrupole_coupling_size_MHz": 28.4, "highest_NQR_line_MHz": 4.7}, "Sb": {"Vzz_1e21_V_per_m2": 6.19, "asymmetry": 0.29, "isotope": "121Sb", "quadrupole_coupling_size_MHz": 81.3, "highest_NQR_line_MHz": 24.0}}}, "structure": {"cell": {"a": 4.587, "b": 4.54, "c": 10.332, "beta": 91.96}, "sites": [["Sr", "2e", 0.2386, 0.25, 0.2608], ["Pt", "2e", 0.2593, 0.25, 0.6075], ["Pt", "2e", 0.8027, 0.25, 0.0035], ["Ge", "2e", 0.7522, 0.25, 0.4998], ["Sb", "2e", 0.2895, 0.25, 0.8672]], "relaxed_in": "r²SCAN", "starting_structure": "a calculated one from the Open Quantum Materials Database"}, "ground_state": {"method": "r²SCAN", "program": "dft", "energy_above_hull_meV_per_atom": 0, "magnetic_order": "none"}, "notes_on_the_results": {"notes": ["At Pt1, a coarser mesh of k-points changes the gradient by 8%.", "By Löwdin's projections in the DFT code, Pt1's d orbitals hold 8.98 electrons, and dxy + dx²−y² − (dxz + dyz)/2 − dz² is +0.06, with z along the axis of Vzz; Pt2's d orbitals hold 9.12 electrons, and dxy + dx²−y² − (dxz + dyz)/2 − dz² is +0.01, with z along the axis of Vzz. These counts move charge from anions to cations, so they compare only between sites with like neighbours, and to about 0.03 electron. A positive imbalance makes Vzz more positive, but uneven p orbitals, which aren't counted, often outweigh it.", "The gradient at Pt1 and Pt2 is what is left of large parts that cancel.", "At Sr, Ge and Sb, a coarser mesh of k-points may change the gradient by up to a quarter, or by 0.04 × 10²¹ V/m² where it is small.", "We haven't compared a gradient at Pt1 and Pt2 with measurement, so the known error doesn't cover it."]}, "run_times": {"this_property": ["r²SCAN single point with electric field gradients (10 atoms, 1,872 k-points): 88 s on 16 vCPUs (Intel Xeon).", "r²SCAN single point with electric field gradients on a coarser k-mesh as a check (10 atoms, 880 k-points): 3.2 min on 4 vCPUs (Intel Xeon).", "r²SCAN single point (10 atoms, 432 k-points): 19 s on 16 vCPUs (AMD EPYC).", "Together these used 41 vCPU-minutes."]}}